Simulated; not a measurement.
{"formula": "Mg5Rh2AgIn2", "space_group": "P4/mbm", "property": "orbital make-up of the electronic states", "method": {"name": "r²SCAN, with Löwdin's projections of the states", "program": "our DFT code", "known_error": "In our tests on 61 crystals, our DFT code and VASP agreed within 0.05 eV on a centre and 1 point on a share nine times in ten, but another choice of orbitals often changes a share by 10 to 60% of itself, and typically moves a centre by 0.1 eV, or by 0.3 for an early metal's d and 0.7 for a metal's p."}, "notes": ["Our DFT code projects the states on free atoms' orbitals, made orthogonal by Löwdin's method, and our own script averages over energy, so counts and shares are approximate.", "A shell's centre is the mean energy of the middle 80% of its filled states, over all its element's atoms, and its marks are the means around their 10% and 90% points. Its count includes its share of the bonds, so a formally empty shell has one too.", "Energies are from the Fermi level, and states are counted down to −12 eV, or −17 for In 5s and In 5p. A shell may have gaps between its marks, so its centre is a mean and needn't be a level. Weight in a distant band can pull a mark far out, and the centre too.", "Densities of states are of both spins, and are converged to about 5%, except beside narrow peaks and in dips. Those at the Fermi level are averaged over about 0.1 eV, so beside a steep edge they take in its tail.", "The rest of the states lies in shells that aren't named, such as most elements' outer s, or in no orbital, as between the atoms. Most metals' empty p shells aren't projected on, so their neighbours' counts and shares take in part of that weight.", "These states are calculated without spin–orbit coupling, which would split In 5p."], "structure": {"cell": {"a": 9.579, "c": 4.108}, "sites": [["Mg", "2c", 0, 0.5, 0.5], ["Mg", "8j", 0.0791, 0.2049, 0.5], ["Rh", "4g", 0.3796, 0.8796, 0], ["Ag", "2a", 0, 0, 0], ["In", "4g", 0.1716, 0.6716, 0]], "relaxed_in": "r²SCAN", "starting_structure": "a calculated one from the Alexandria database"}, "values": {"filled_shells": {"Rh 4d": {"electrons_per_atom": 8.8, "centre_eV": -2.43, "lower_mark_eV": -3.7, "upper_mark_eV": -1.3}, "Ag 4d": {"electrons_per_atom": 9.9, "centre_eV": -5.31, "lower_mark_eV": -5.7, "upper_mark_eV": -4.7}, "In 5s": {"electrons_per_atom": 1.5, "centre_eV": -5.92, "lower_mark_eV": -7.8, "upper_mark_eV": -2.4}, "In 5p": {"electrons_per_atom": 2.9, "centre_eV": -2.83, "lower_mark_eV": -5.6, "upper_mark_eV": -0.6}}, "states_at_the_fermi_level_per_eV_per_atom": 0.32, "mean_states_per_eV_per_atom_in_ranges_from_the_fermi_level": {"−1.5 to 0 eV": 0.39, "−0.3 to 0 eV": 0.29, "0 to 0.3 eV": 0.38, "0 to 1.5 eV": 0.35}, "shares_at_the_fermi_level_percent": {"In 5p": 31, "Rh 4d": 25, "In 5s": 5, "Ag 4d": 1, "the rest": 38}, "states_at_the_fermi_level_per_eV_per_atom_of_its_element": {"Rh 4d": 0.39, "Ag 4d": 0.024, "In 5s": 0.081, "In 5p": 0.49}}, "ground_state": {"method": "r²SCAN", "program": "our DFT code", "energy_above_hull_meV_per_atom": 81, "magnetic_order": "none"}, "notes_on_the_results": {"notes": ["Within 1.5 eV of the Fermi level the density of states, per eV and atom and averaged over about 0.1 eV, is highest (0.65) at the lower end of that range. Within 1.5 eV of the Fermi level it is lowest (0.28) at −0.15 eV."]}, "run_times": {"this_property": ["Our DFT code, r²SCAN single point with density of states (20 atoms, 144 k-points, 784-point k-mesh for the density of states): 63 s on 16 vCPUs (Intel Xeon)."]}}